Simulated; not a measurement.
{"formula": "ZrSiO4", "space_group": "I4_1/amd", "property": "a dopant's or impurity's charge states, levels and formation energy", "of": {"defect": "B on O's site"}, "series": ["Guests on O's site in ZrSiO4 (I4_1/amd)", "B on O's site in different crystals"], "results": {"r²SCAN": {"method": {"name": "r²SCAN supercell at one k-point, searched from several starting structures in PBEsol, corrected for its size, and set against HSE06's band edges, with the energies of the states that are stable or nearly so from a larger supercell of 252 atoms", "program": "VASP 6.6.1 for the supercells and the alignment of the band edges, and our DFT code for the host's permittivities, gap in HSE06 and competing phases, with our own scripts for the search, the relaxations and the size correction", "known_error": "As it's run here, against 16 measured levels of s and p elements on a site (12 in Si or Ge), this method was 0.09 eV off on average, or 7% of the gap (34% at worst), where guessing mid-gap is 31% off. That passed our mark. It gave no value for 2 more. The tests of the method as it's run here weren't blind: the calculation, and our rules for which values count, were refined after results on those cases had been seen, though nothing was fitted to them. Formation energies were checked only for 8 interstitial 3d metals in Si, and were 0.43 eV (16%) from measured ones on average, and mostly too low.", "formation_energies": "They are VASP's, all lowered by 0.19 eV, which is our DFT code's difference from it on single points at a charge of +3, each with its own elements. That is because VASP's PAW files here are lighter. At a charge of −1 the shifted energy still lies about 0.10 eV below our DFT code's."}, "values": {"host_band_gap_in_HSE06_eV": 6.45, "stable_charges": [5, 3, 2, 1, 0, -1, -2, -3], "transition_levels": [{"charges": "+5/+3", "above_valence_band_eV": 2.68, "below_conduction_band_eV": 3.77}, {"charges": "+3/+2", "above_valence_band_eV": 3.54, "below_conduction_band_eV": 2.91}, {"charges": "+2/+1", "above_valence_band_eV": 3.8, "below_conduction_band_eV": 2.65}, {"charges": "+1/0", "above_valence_band_eV": 4.54, "below_conduction_band_eV": 1.91}, {"charges": "0/-1", "above_valence_band_eV": 4.54, "below_conduction_band_eV": 1.9}, {"charges": "-1/-2", "above_valence_band_eV": 5.27, "below_conduction_band_eV": 1.18}, {"charges": "-2/-3", "above_valence_band_eV": 5.81, "below_conduction_band_eV": 0.64}], "formation_energy_with_fermi_level_at_valence_band_top_eV": {"+5": -11.8, "+4": -8.32, "+3": -6.45, "+2": -2.91, "+1": 0.89, "0": 5.42, "-1": 9.96, "-2": 15.24, "-3": 21.04}, "formation_energy_with_fermi_level_in_mid_gap_eV": 3.22, "growth_for_these_energies": {"favours_the_defect": "most", "chemical_potentials_from_elements_at_0_K_eV": {"B": -0.16, "O": -4.3}, "in_equilibrium_with": ["solid ZrB₂ from the Materials Project", "solid SiO₂ from the Materials Project"]}, "unpaired_electrons": {"+5": 0, "+3": 0, "+2": 1, "+1": 0, "0": 1, "-1": 2, "-2": 1, "-3": 0}, "capture_of_a_carrier": {"charge_before": 2, "captures": "hole", "zero_phonon_line_eV": 3.54, "relaxation_energy_eV": 1.75, "mean_phonon_energy_meV": 76, "huang_rhys_factor": 23.2, "classical_barrier_to_nonradiative_capture_eV": 0.45, "emission_peak_if_radiative_eV": 1.78, "emission_width_at_300_K_eV": 0.9}}, "bader_charges": {"method": "Bader's partition of r²SCAN's density in our DFT code, on VASP's structures and spins, in units of e. They are usually much smaller than formal charges.", "by_the_cell's_charge": {"+5": {"guest": 2.43, "atom_that_it_replaces": -1.52, "nearest_neighbours": [{"element": "O", "count": 4, "mean_charge": -1.61, "in_the_perfect_crystal": -1.52}]}, "+3": {"guest": 1.69, "atom_that_it_replaces": -1.52, "nearest_neighbours": [{"element": "O", "count": 3, "mean_charge": -1.63, "in_the_perfect_crystal": -1.52}]}, "+2": {"guest": 0.47, "atom_that_it_replaces": -1.52, "nearest_neighbours": [{"element": "O", "count": 2, "mean_charge": -1.62, "in_the_perfect_crystal": -1.52}]}, "+1": {"guest": -0.07, "atom_that_it_replaces": -1.52, "nearest_neighbours": [{"element": "O", "count": 2, "mean_charge": -1.59, "in_the_perfect_crystal": -1.52}]}, "0": {"guest": -0.79, "atom_that_it_replaces": -1.52, "nearest_neighbours": [{"element": "Si", "count": 1, "mean_charge": 3.12, "in_the_perfect_crystal": 3.32}, {"element": "O", "count": 1, "mean_charge": -1.59, "in_the_perfect_crystal": -1.52}]}, "−1": {"guest": -1.44, "atom_that_it_replaces": -1.52, "nearest_neighbours": [{"element": "Zr", "count": 2, "mean_charge": 2.53, "in_the_perfect_crystal": 2.77}, {"element": "Si", "count": 1, "mean_charge": 3.13, "in_the_perfect_crystal": 3.32}]}, "−2": {"guest": -1.72, "atom_that_it_replaces": -1.52, "nearest_neighbours": [{"element": "Zr", "count": 2, "mean_charge": 2.41, "in_the_perfect_crystal": 2.77}, {"element": "Si", "count": 1, "mean_charge": 3.08, "in_the_perfect_crystal": 3.32}]}, "−3": {"guest": -1.99, "atom_that_it_replaces": -1.52, "nearest_neighbours": [{"element": "Zr", "count": 2, "mean_charge": 2.26, "in_the_perfect_crystal": 2.77}, {"element": "Si", "count": 1, "mean_charge": 3.05, "in_the_perfect_crystal": 3.32}]}}}, "second_code": {"method": "Our DFT code repeated the stable states in r²SCAN as single points on VASP's structures and spins, with its own PAW files and its own energies of the elements. It then searched each for a lower electronic state, with the spin free and the atoms held. The structures, the band edges, any change in a larger supercell and any hydrogen-like estimate are taken from the first calculation, so those aren't checked.", "levels_above_valence_band": {"(+5/+3)": {"VASP_eV": 2.68, "dft_eV": 2.72, "difference_as_percent_of_the_gap": 0.7}, "(+3/+2)": {"VASP_eV": 3.54, "dft_eV": 3.59, "difference_as_percent_of_the_gap": 0.8}, "(+2/+1)": {"VASP_eV": 3.8, "dft_eV": 3.82, "difference_as_percent_of_the_gap": 0.4}, "(+1/0)": {"VASP_eV": 4.54, "dft_eV": 4.55, "difference_as_percent_of_the_gap": 0.2}, "(0/−1)": {"VASP_eV": 4.54, "dft_eV": 4.55, "difference_as_percent_of_the_gap": 0.1}, "(−1/−2)": {"VASP_eV": 5.27, "dft_eV": 5.26, "difference_as_percent_of_the_gap": -0.2}, "(−2/−3)": {"VASP_eV": 5.81, "dft_eV": 5.78, "difference_as_percent_of_the_gap": -0.4}}, "formation_energy_from_the_elements_in_mid_gap": {"VASP_eV": 7.56, "dft_eV": 7.37, "difference_as_percent": -2.5}, "search_by_charge": {"+5": "It found no state more than 0.05 eV lower.", "+3": "It found no state more than 0.05 eV lower.", "+2": "It found no state more than 0.05 eV lower.", "+1": "It found no state more than 0.05 eV lower.", "0": "It found no state more than 0.05 eV lower.", "−1": "It found no state more than 0.05 eV lower.", "−2": "It found no state more than 0.05 eV lower.", "−3": "It found no state more than 0.05 eV lower."}}, "g0w0": {"method": "Our DFT code ran G₀W₀ from r²SCAN, without spin–orbit coupling, on the host's own cell, with a k-mesh of 3×3×3, and on the defect's closed shells, with the supercell's 96 sites and one k-point. A closed shell's quasiparticle gives the level with the atoms held, and our own code corrects that for the cell's size, taking its charge as a point. VASP's energy of the relaxation that follows is added where an electron leaves, and subtracted where one arrives. A level that takes several electrons at once is the mean of its steps. These levels weren't converged in the cell's size or checked against measurements, and a d or f level can depend strongly on the functional from which G₀W₀ starts.", "host's_gap_eV": 7.19, "levels": {"(+5/+3)": {"r²SCAN's_level_as_percent_of_HSE06's_gap": 42, "G₀W₀'s_level_above_its_valence_band_eV": 2.9, "as_percent_of_its_gap": 40, "steps": [{"from_charge": 5, "to_charge": 4, "G₀W₀'s_level_with_the_atoms_held_eV": 4.94, "r²SCAN's_relaxation_energy_eV": 0.95, "change_in_a_larger_supercell_eV": -0.04}, {"from_charge": 3, "to_charge": 4, "G₀W₀'s_level_with_the_atoms_held_eV": -0.18, "r²SCAN's_relaxation_energy_eV": 2.13, "change_in_a_larger_supercell_eV": -0.09}]}, "(+3/+2)": {"r²SCAN's_level_as_percent_of_HSE06's_gap": 55, "G₀W₀'s_level_above_its_valence_band_eV": 4.03, "as_percent_of_its_gap": 56, "steps": [{"from_charge": 3, "to_charge": 2, "G₀W₀'s_level_with_the_atoms_held_eV": 5.6, "r²SCAN's_relaxation_energy_eV": 1.46, "change_in_a_larger_supercell_eV": -0.12}]}, "(+2/+1)": {"r²SCAN's_level_as_percent_of_HSE06's_gap": 59, "G₀W₀'s_level_above_its_valence_band_eV": 4.03, "as_percent_of_its_gap": 56, "steps": [{"from_charge": 1, "to_charge": 2, "G₀W₀'s_level_with_the_atoms_held_eV": 2.95, "r²SCAN's_relaxation_energy_eV": 1.1, "change_in_a_larger_supercell_eV": -0.01}]}, "(+1/0)": {"r²SCAN's_level_as_percent_of_HSE06's_gap": 70, "G₀W₀'s_level_above_its_valence_band_eV": 5.11, "as_percent_of_its_gap": 71, "steps": [{"from_charge": 1, "to_charge": 0, "G₀W₀'s_level_with_the_atoms_held_eV": 6.58, "r²SCAN's_relaxation_energy_eV": 1.48}]}, "(−2/−3)": {"r²SCAN's_level_as_percent_of_HSE06's_gap": 90, "G₀W₀'s_level_above_its_valence_band_eV": 6.23, "as_percent_of_its_gap": 87, "steps": [{"from_charge": -3, "to_charge": -2, "G₀W₀'s_level_with_the_atoms_held_eV": 5.22, "r²SCAN's_relaxation_energy_eV": 0.96, "change_in_a_larger_supercell_eV": 0.05}]}}}}, "HSE06": {"method": {"name": "HSE06 supercell at one k-point, with the atoms relaxed from where r²SCAN left them after a search in PBEsol, and corrected for its size, with r²SCAN's changes of energy in a larger supercell of 252 atoms", "program": "Our DFT code, after the semilocal runs in VASP 6.6.1, with our own scripts for the search, the relaxations and the size correction", "known_error": "As it's run here, against 18 measured levels of s and p elements on a site (13 in Si or Ge), this method was 0.08 eV off on average, or 9% of the gap (36% at worst), and mostly too high, where guessing mid-gap is 32% off. That passed our mark. The tests of the method as it's run here weren't blind: the calculation, and our rules for which values count, were refined after results on those cases had been seen, though nothing was fitted to them."}, "values": {"host_band_gap_eV": 6.46, "stable_charges": [5, 3, 2, 1, -1, -2, -3], "further_charges_may_be_stable": true, "transition_levels": [{"charges": "+5/+3", "above_valence_band_eV": 2.85, "below_conduction_band_eV": 3.61}, {"charges": "+3/+2", "above_valence_band_eV": 3.71, "below_conduction_band_eV": 2.75}, {"charges": "+2/+1", "above_valence_band_eV": 3.79, "below_conduction_band_eV": 2.66}, {"charges": "+1/-1", "above_valence_band_eV": 4.66, "below_conduction_band_eV": 1.8}, {"charges": "-1/-2", "above_valence_band_eV": 5.29, "below_conduction_band_eV": 1.16}, {"charges": "-2/-3", "above_valence_band_eV": 5.83, "below_conduction_band_eV": 0.63}], "capture_of_a_carrier": {"charge_before": 2, "captures": "hole", "zero_phonon_line_eV": 3.71, "relaxation_energy_eV": 1.88, "mean_phonon_energy_meV": 78, "huang_rhys_factor": 24.0, "classical_barrier_to_nonradiative_capture_eV": 0.44, "emission_peak_if_radiative_eV": 1.83, "emission_width_at_300_K_eV": 0.95}}}, "DD-RSH-CAM": {"method": {"name": "DD-RSH-CAM supercell at one k-point, with the atoms relaxed from where r²SCAN left them after a search in PBEsol, and corrected for its size, with r²SCAN's changes of energy in a larger supercell of 252 atoms", "program": "Our DFT code, after the semilocal runs in VASP 6.6.1, with our own scripts for the search, the relaxations and the size correction", "known_error": "As it's run here, against 16 measured levels of s and p elements on a site (13 in Si or Ge), this method was 0.10 eV off on average, or 10% of the gap (42% at worst), and mostly too high, where guessing mid-gap is 31% off. That passed our mark. It gave no value for 2 more. The tests of the method as it's run here weren't blind: the calculation, and our rules for which values count, were refined after results on those cases had been seen, though nothing was fitted to them."}, "values": {"host_band_gap_eV": 8.0, "stable_charges": [5, 3, 2, 1, -1, -2, -3], "further_charges_may_be_stable": true, "transition_levels": [{"charges": "+5/+3", "above_valence_band_eV": 4.0, "below_conduction_band_eV": 4.0}, {"charges": "+3/+2", "above_valence_band_eV": 4.78, "below_conduction_band_eV": 3.21}, {"charges": "+2/+1", "above_valence_band_eV": 4.88, "below_conduction_band_eV": 3.12}, {"charges": "+1/-1", "above_valence_band_eV": 5.63, "below_conduction_band_eV": 2.37}, {"charges": "-1/-2", "above_valence_band_eV": 6.32, "below_conduction_band_eV": 1.68}, {"charges": "-2/-3", "above_valence_band_eV": 6.92, "below_conduction_band_eV": 1.07}], "capture_of_a_carrier": {"charge_before": 2, "captures": "hole", "zero_phonon_line_eV": 4.78, "relaxation_energy_eV": 2.04, "mean_phonon_energy_meV": 83, "huang_rhys_factor": 24.7, "classical_barrier_to_nonradiative_capture_eV": 0.92, "emission_peak_if_radiative_eV": 2.74, "emission_width_at_300_K_eV": 1.01}}}}, "agreement": "The functionals r²SCAN, HSE06 and DD-RSH-CAM agree that this defect can turn positive (a donor level) or negative (an acceptor level), but not on its charges: in r²SCAN it is stable at a charge of +5, +3, +2, +1, 0, −1, −2 and −3; in HSE06 and DD-RSH-CAM at +5, +3, +2, +1, −1, −2 and −3. A level counts here however deep it is, and needn't dope the crystal. Further charges may be stable in HSE06 and DD-RSH-CAM. Of the levels that can be compared, (+5/+3) differs most: r²SCAN, HSE06 and DD-RSH-CAM put it 42%, 44% and 50% of the way up their gaps, and differ by 8% of the gap. These results aren't independent: the hybrids start from r²SCAN's structures and spins, or from each other's, and try no other charge, and r²SCAN takes HSE06's band edges.", "formation_energy_from_the_elements_in_mid_gap": {"about": "The guest comes from its element at 0 K, and any atom that it replaces returns to its own, so no compound limits their chemical potentials. The Fermi level is in the middle of HSE06's gap, and each method has its own lowest charge there. The elements have r²SCAN's structures and magnetic orders in each method, but for weak moments and moves worth under 0.05 eV, and any change that r²SCAN found in a larger supercell is added in each. Unless it's noted otherwise, the r²SCAN and rev-vdW-DF2 values are VASP's, shifted by our DFT code's difference from it on single points in r²SCAN. The HSE06 value comes from the same code and supercells as its levels, with no dispersion forces. The rev-vdW-DF2 value comes from single points in VASP on r²SCAN's structures and spins, at each charge within 0.5 eV of the lowest in r²SCAN. HSE06's and rev-vdW-DF2's formation energies haven't been checked against measurements.", "r²SCAN": {"program": "VASP, shifted towards our DFT code", "charge": 3, "energy_eV": 7.37}, "HSE06": {"program": "our DFT code", "charge": 3, "energy_eV": 7.0, "by_charge_with_fermi_level_at_valence_band_top_eV": {"+5": -8.39, "+3": -2.68, "+2": 1.03, "+1": 4.82, "−1": 14.14, "−2": 19.43, "−3": 25.26}}, "rev-vdW-DF2": {"program": "VASP, shifted towards our DFT code", "charge": 3, "energy_eV": 7.26}, "agreement": {"on_the_sign": "they agree", "spread_eV": 0.37, "spread_as_percent_of_the_mean_size": 5}}, "explaining_quantities": {"about": "These are for the first supercell, and the charges that came out stable, except those whose energy is only an estimate. Each functional relaxes from the last one's structure, and stops once it's predicted to gain under 8 meV more (16 in r²SCAN, after its first step), so distances may be a few hundredths of an Å off its own minimum, or still the last one's. One k-point can split bonds that should be equal, by as much as 6% for a soft centre in a narrow gap, and so a splitting of that size doesn't show a real distortion. A guest's move off its site may be false too. Orbitals are Kohn–Sham ones at the supercell's one k-point, which misses the band edges, and count from that functional's own valence-band top with no correction for the cell's charge, so they aren't transition levels. The nearest atoms needn't all be bonded.", "host_band_edges_on_r²SCAN's_structure_with_the_mean_potentials_aligned": {"r²SCAN": {"valence_band_top_eV": 0.0, "conduction_band_bottom_eV": 5.23}, "HSE06": {"valence_band_top_eV": -0.82, "conduction_band_bottom_eV": 5.63}}, "host_static_permittivity_in_r²SCAN_principal_values": [11.9, 12.6, 12.6], "r²SCAN": {"moments_and_shares": "within VASP's atomic spheres", "nearest_atoms_of_the_replaced_atom_Å": {"Si": [1.62]}, "by_charge": {"+5": {"nearest_atoms_Å": {"O": [1.47, 1.48, 1.48, 1.52]}, "guest_off_its_site_Å": 1.87, "largest_move_of_a_host_atom_Å": 2.45, "the_cell's_moment_μB": 0, "highest_filled_orbital": {"eV": 0.0, "percent_on_the_guest": 0}, "lowest_empty_orbital": {"eV": 4.37, "percent_on_the_guest": 0}}, "+3": {"no_atom_moved_in_this_functional": true, "nearest_atoms_Å": {"O": [1.47, 1.48, 1.49]}, "guest_off_its_site_Å": 1.84, "largest_move_of_a_host_atom_Å": 0.52, "the_cell's_moment_μB": 0, "highest_filled_orbital": {"eV": 0.43, "percent_on_the_guest": 14}, "lowest_empty_orbital": {"eV": 4.5, "percent_on_the_guest": 12}}, "+2": {"nearest_atoms_Å": {"O": [1.49, 1.5]}, "guest_off_its_site_Å": 1.47, "largest_move_of_a_host_atom_Å": 0.65, "the_cell's_moment_μB": 1, "moment_on_the_guest_μB": 0.26, "highest_filled_orbital": {"eV": 2.37, "percent_on_the_guest": 31}, "lowest_empty_orbital": {"eV": 3.92, "percent_on_the_guest": 22}}, "+1": {"nearest_atoms_Å": {"O": [1.57, 1.6], "Si": [1.96]}, "guest_off_its_site_Å": 1.29, "largest_move_of_a_host_atom_Å": 0.68, "the_cell's_moment_μB": 0, "highest_filled_orbital": {"eV": 2.85, "percent_on_the_guest": 32}, "lowest_empty_orbital": {"eV": 4.92, "percent_on_the_guest": 2}}, "0": {"nearest_atoms_Å": {"O": [1.58], "Si": [1.87]}, "guest_off_its_site_Å": 0.78, "largest_move_of_a_host_atom_Å": 0.56, "the_cell's_moment_μB": 1, "moment_on_the_guest_μB": 0.32, "highest_filled_orbital": {"eV": 3.28, "percent_on_the_guest": 48}, "lowest_empty_orbital": {"eV": 4.8, "percent_on_the_guest": 21}}, "-1": {"no_atom_moved_in_this_functional": true, "nearest_atoms_Å": {"Si": [1.83], "Zr": [2.2]}, "guest_off_its_site_Å": 0.17, "largest_move_of_a_host_atom_Å": 0.26, "the_cell's_moment_μB": 2, "moment_on_the_guest_μB": 0.58, "highest_filled_orbital": {"eV": 3.21, "percent_on_the_guest": 47}, "lowest_empty_orbital": {"eV": 4.46, "percent_on_the_guest": 29}}, "-2": {"nearest_atoms_Å": {"Si": [1.8], "Zr": [2.11]}, "guest_off_its_site_Å": 0.13, "largest_move_of_a_host_atom_Å": 0.25, "the_cell's_moment_μB": 1, "moment_on_the_guest_μB": 0.26, "highest_filled_orbital": {"eV": 3.74, "percent_on_the_guest": 34}, "lowest_empty_orbital": {"eV": 4.67, "percent_on_the_guest": 24}}, "-3": {"nearest_atoms_Å": {"Si": [1.77], "Zr": [2.05, 2.13]}, "guest_off_its_site_Å": 0.16, "largest_move_of_a_host_atom_Å": 0.31, "the_cell's_moment_μB": 0, "highest_filled_orbital": {"eV": 3.83, "percent_on_the_guest": 31}, "lowest_empty_orbital": {"eV": 5.25, "percent_on_the_guest": 0}}}}, "HSE06": {"moments_and_shares": "Hirshfeld's and Voronoi's, in our DFT code", "nearest_atoms_of_the_replaced_atom_Å": {"Si": [1.62]}, "by_charge": {"+5": {"nearest_atoms_Å": {"O": [1.47, 1.48, 1.49, 1.51]}, "guest_off_its_site_Å": 1.87, "largest_move_of_a_host_atom_Å": 2.45, "the_cell's_moment_μB": 0, "highest_filled_orbital": {"eV": -0.01, "percent_on_the_guest": 0}, "lowest_empty_orbital": {"eV": 5.69, "percent_on_the_guest": 0}}, "+3": {"nearest_atoms_Å": {"O": [1.47, 1.47, 1.49]}, "guest_off_its_site_Å": 1.84, "largest_move_of_a_host_atom_Å": 0.53, "the_cell's_moment_μB": 0, "highest_filled_orbital": {"eV": 0.86, "percent_on_the_guest": 22}, "lowest_empty_orbital": {"eV": 5.77, "percent_on_the_guest": 11}}, "+2": {"nearest_atoms_Å": {"O": [1.49, 1.49]}, "guest_off_its_site_Å": 1.49, "largest_move_of_a_host_atom_Å": 0.65, "the_cell's_moment_μB": 1, "moment_on_the_guest_μB": 0.33, "highest_filled_orbital": {"eV": 2.9, "percent_on_the_guest": 38}, "lowest_empty_orbital": {"eV": 5.05, "percent_on_the_guest": 30}}, "+1": {"nearest_atoms_Å": {"O": [1.57, 1.59]}, "guest_off_its_site_Å": 1.3, "largest_move_of_a_host_atom_Å": 0.68, "the_cell's_moment_μB": 0, "highest_filled_orbital": {"eV": 3.29, "percent_on_the_guest": 40}, "lowest_empty_orbital": {"eV": 6.18, "percent_on_the_guest": 3}}, "-1": {"nearest_atoms_Å": {"Si": [1.84], "Zr": [2.18]}, "guest_off_its_site_Å": 0.16, "largest_move_of_a_host_atom_Å": 0.26, "the_cell's_moment_μB": 2, "moment_on_the_guest_μB": 0.85, "highest_filled_orbital": {"eV": 3.58, "percent_on_the_guest": 54}, "lowest_empty_orbital": {"eV": 5.43, "percent_on_the_guest": 41}}, "-2": {"nearest_atoms_Å": {"Si": [1.81], "Zr": [2.13]}, "guest_off_its_site_Å": 0.11, "largest_move_of_a_host_atom_Å": 0.25, "the_cell's_moment_μB": 1, "moment_on_the_guest_μB": 0.41, "highest_filled_orbital": {"eV": 4.25, "percent_on_the_guest": 45}, "lowest_empty_orbital": {"eV": 5.91, "percent_on_the_guest": 35}}, "-3": {"nearest_atoms_Å": {"Si": [1.78], "Zr": [2.06, 2.12]}, "guest_off_its_site_Å": 0.16, "largest_move_of_a_host_atom_Å": 0.3, "the_cell's_moment_μB": 0, "highest_filled_orbital": {"eV": 4.42, "percent_on_the_guest": 42}, "lowest_empty_orbital": {"eV": 6.47, "percent_on_the_guest": 0}}}}, "DD-RSH-CAM": {"moments_and_shares": "Hirshfeld's and Voronoi's, in our DFT code", "nearest_atoms_of_the_replaced_atom_Å": {"Si": [1.62]}, "by_charge": {"+5": {"nearest_atoms_Å": {"O": [1.46, 1.47, 1.48, 1.5]}, "guest_off_its_site_Å": 1.86, "largest_move_of_a_host_atom_Å": 2.47, "the_cell's_moment_μB": 0, "highest_filled_orbital": {"eV": 0.0, "percent_on_the_guest": 0}, "lowest_empty_orbital": {"eV": 7.2, "percent_on_the_guest": 1}}, "+3": {"nearest_atoms_Å": {"O": [1.46, 1.46, 1.48]}, "guest_off_its_site_Å": 1.85, "largest_move_of_a_host_atom_Å": 0.54, "the_cell's_moment_μB": 0, "highest_filled_orbital": {"eV": 1.41, "percent_on_the_guest": 24}, "lowest_empty_orbital": {"eV": 7.32, "percent_on_the_guest": 10}}, "+2": {"nearest_atoms_Å": {"O": [1.48, 1.48]}, "guest_off_its_site_Å": 1.49, "largest_move_of_a_host_atom_Å": 0.67, "the_cell's_moment_μB": 1, "moment_on_the_guest_μB": 0.33, "highest_filled_orbital": {"eV": 3.38, "percent_on_the_guest": 38}, "lowest_empty_orbital": {"eV": 6.56, "percent_on_the_guest": 29}}, "+1": {"nearest_atoms_Å": {"O": [1.57, 1.59]}, "guest_off_its_site_Å": 1.3, "largest_move_of_a_host_atom_Å": 0.69, "the_cell's_moment_μB": 0, "highest_filled_orbital": {"eV": 3.83, "percent_on_the_guest": 41}, "lowest_empty_orbital": {"eV": 7.69, "percent_on_the_guest": 3}}, "-1": {"nearest_atoms_Å": {"Si": [1.86], "Zr": [2.21]}, "guest_off_its_site_Å": 0.15, "largest_move_of_a_host_atom_Å": 0.26, "the_cell's_moment_μB": 2, "moment_on_the_guest_μB": 0.86, "highest_filled_orbital": {"eV": 4.25, "percent_on_the_guest": 55}, "lowest_empty_orbital": {"eV": 7.07, "percent_on_the_guest": 40}}, "-2": {"nearest_atoms_Å": {"Si": [1.83], "Zr": [2.14, 2.26]}, "guest_off_its_site_Å": 0.11, "largest_move_of_a_host_atom_Å": 0.25, "the_cell's_moment_μB": 1, "moment_on_the_guest_μB": 0.41, "highest_filled_orbital": {"eV": 4.79, "percent_on_the_guest": 46}, "lowest_empty_orbital": {"eV": 7.44, "percent_on_the_guest": 35}}, "-3": {"nearest_atoms_Å": {"Si": [1.79], "Zr": [2.06, 2.12]}, "guest_off_its_site_Å": 0.16, "largest_move_of_a_host_atom_Å": 0.3, "the_cell's_moment_μB": 0, "highest_filled_orbital": {"eV": 5.0, "percent_on_the_guest": 43}, "lowest_empty_orbital": {"eV": 7.99, "percent_on_the_guest": 0}}}}}, "structure": {"host": {"relaxed_in": "r²SCAN", "relaxed_by": "our DFT code", "origin_choice": 2, "cell": {"a": 6.623, "c": 5.988}, "sites": [["Zr", "4a", 0, 0.75, 0.125], ["Si", "4b", 0, 0.25, 0.375], ["O", "16h", 0, 0.066, 0.1958]], "starting_structure": "a measured one from the Crystallography Open Database"}, "defect_in_r²SCAN": {"supercell_vectors_Å": [[6.623, -6.623, 5.988], [6.623, 6.623, 5.988], [-6.623, -6.623, 5.988]], "the_16_nearest_atoms_from_the_guest_by_charge_Å": {"+5": [["O", -0.06, -1.34, -0.62], ["O", 1.4, 0.16, 0.46], ["O", -1.15, 0.16, 0.93], ["O", -0.26, 1.22, -0.87], ["Si", -1.63, 1.56, 0.08], ["Si", -1.51, -1.77, -1.47], ["Si", 1.74, 1.47, 1.58], ["O", 0.55, -1.97, 1.96], ["Zr", 1.92, -2.11, 0.15], ["Zr", 1.89, 1.69, -1.52], ["Zr", -1.6, -1.95, 1.7], ["O", -1.68, -0.57, -2.53], ["O", 0.54, 1.51, 2.65], ["O", -2.58, -1.85, -0.27], ["O", 1.79, 2.61, 0.45], ["O", -2.78, 1.55, -0.99]], "+3": [["O", 0.19, -1.39, 0.44], ["O", -1.36, 0.14, -0.58], ["O", 0.18, 1.14, 0.95], ["Si", 1.54, 1.36, -0.12], ["O", -1.94, -0.63, 1.84], ["Si", 1.5, -1.8, 1.5], ["Si", -1.77, 1.47, -1.57], ["O", -0.62, -1.97, -1.93], ["Zr", -2.0, -2.01, -0.04], ["Zr", -1.97, 1.5, 1.56], ["Zr", 1.48, -1.97, -1.6], ["O", 1.55, -0.62, 2.59], ["O", -0.58, 1.52, -2.66], ["O", 1.47, 2.57, -1.17], ["O", 2.65, 1.43, 1.03], ["O", 2.59, -1.84, 0.32]], "+2": [["O", 0.02, -1.28, 0.76], ["O", -1.45, 0.33, -0.18], ["Si", 1.09, 1.63, 0.49], ["Zr", 1.28, -1.83, -1.22], ["O", -0.02, 1.98, 1.64], ["O", -0.86, -1.87, -1.54], ["Si", 1.29, -1.58, 1.88], ["Si", -1.96, 1.64, -1.15], ["Zr", -2.18, -1.81, 0.36], ["O", -0.8, 1.72, -2.27], ["O", 2.42, -1.64, 0.74], ["O", 1.23, 2.68, -0.74], ["O", -2.1, -0.45, 2.24], ["O", 2.41, 1.57, 1.44], ["O", 1.25, -0.4, 2.96], ["O", 1.23, -0.46, -3.0]], "+1": [["O", 0.08, -1.32, 0.86], ["O", 1.56, 0.32, -0.07], ["Si", -0.91, 1.61, 0.67], ["Zr", -1.11, -1.79, -1.11], ["O", 1.02, -1.95, -1.42], ["O", 0.17, 2.04, 1.83], ["Si", -1.14, -1.58, 2.0], ["Si", 2.1, 1.62, -1.01], ["O", 0.97, 1.74, -2.15], ["O", -1.07, 2.67, -0.58], ["Zr", 2.27, -1.8, 0.48], ["O", -2.31, -1.63, 0.89], ["O", -1.1, -0.49, -2.93], ["O", -2.26, 1.59, 1.6], ["Zr", -1.09, 1.6, -2.54], ["O", 2.22, -0.46, 2.37]], "0": [["O", 0.59, -1.18, 0.87], ["Si", -0.38, 1.67, 0.74], ["Zr", -0.55, -1.85, -1.06], ["Si", -0.56, -1.57, 2.06], ["O", -1.77, -1.8, 1.04], ["O", 1.63, -1.79, -1.32], ["O", 0.79, 1.95, 1.86], ["O", -0.48, 2.76, -0.48], ["Zr", -0.42, 1.54, -2.38], ["O", 2.85, 0.42, 0.17], ["O", -0.51, -0.51, -2.87], ["O", -1.67, 1.79, 1.76], ["O", 1.67, 1.63, -1.99], ["O", -0.55, -0.39, 3.16], ["Zr", 2.86, -1.67, 0.57], ["O", -2.61, -1.69, -1.34]], "-1": [["Si", 0.0, 1.5, 1.05], ["Zr", 0.0, -2.09, -0.67], ["Zr", 0.0, 1.27, -2.03], ["O", 0.01, 2.67, -0.08], ["O", 0.01, -0.79, -2.56], ["O", -1.24, -2.04, 1.38], ["O", 1.25, -2.04, 1.38], ["O", -1.23, 1.57, 2.14], ["O", 1.23, 1.57, 2.14], ["O", -2.1, 1.37, -1.64], ["O", 2.11, 1.36, -1.64], ["O", -2.11, -2.03, -0.99], ["O", 2.12, -2.03, -0.99], ["Si", 0.0, -1.95, 2.41], ["O", -3.27, 0.13, 0.53], ["O", 3.28, 0.13, 0.53]], "-2": [["Si", 0.0, 1.44, 1.08], ["Zr", 0.0, -2.03, -0.58], ["Zr", 0.0, 1.23, -1.91], ["O", 0.0, -0.81, -2.54], ["O", 0.0, 2.71, 0.04], ["O", 1.28, -2.14, 1.48], ["O", -1.27, -2.15, 1.48], ["O", -1.23, 1.56, 2.19], ["O", 1.23, 1.56, 2.19], ["O", -2.12, 1.37, -1.59], ["O", 2.13, 1.37, -1.59], ["O", -2.12, -2.04, -0.93], ["O", 2.12, -2.04, -0.93], ["Si", 0.0, -1.96, 2.45], ["O", -3.27, 0.12, 0.59], ["O", 3.28, 0.12, 0.59]], "-3": [["Si", 0.01, 1.43, 1.04], ["Zr", 0.01, -1.96, -0.61], ["Zr", 0.0, 1.15, -1.79], ["O", 0.01, -0.82, -2.58], ["O", 0.01, 2.75, 0.05], ["O", -1.28, -2.16, 1.45], ["O", 1.29, -2.16, 1.44], ["O", -1.22, 1.57, 2.18], ["O", 1.23, 1.56, 2.17], ["O", -2.15, 1.41, -1.66], ["O", 2.16, 1.41, -1.66], ["Si", 0.01, -1.94, 2.4], ["O", -2.13, -2.06, -0.97], ["O", 2.15, -2.06, -0.97], ["O", -3.29, 0.12, 0.54], ["O", 3.3, 0.12, 0.54]]}}}, "notes": {"on all the methods": ["Charges from +5 to −3 were calculated, in a supercell of 96 atoms whose images lie 11.1 Å apart. There, at one mean-value k-point, away from Γ, VASP relaxed 152 defect structures with PBEsol, and then, with r²SCAN, the best at each charge that the defect held. A relaxation stops, often at its first step in the second functional, once it is predicted to gain under 4 meV more in the first or 8 meV in the second (16 after its first step), and that gain is counted. One that runs out of steps may have up to 50 meV left. The size correction (after Kumagai and Oba) uses a static permittivity of 11.9 to 12.6 by axis. Of the structures in PBEsol, 80 began from random distortions, at charges of +5, +3, +2, +1, 0, −1, −2 and −3. Where PBEsol left other forms near the best there, the lowest few were relaxed in r²SCAN too. Last, eight in PBEsol began from the best structure of a nearby charge. That stage, with its finds carried to nearby charges, lowered the first supercell's own state by 0.53 eV at +2, 0.24 eV at +1 and 0.25 eV at 0. Since the first supercell's size can decide between close structures, two more of them, at a charge of +5, were relaxed in r²SCAN in a larger one too. No clearly lower state came of that.", "Only the nearest neighbours are listed, so longer bonds may be left out.", "Every value leaves out spin–orbit coupling, which in r²SCAN hardly changes the host's gap.", "The host was relaxed with its symmetry kept. On a coarser k-mesh that both codes took, VASP's gap with the supercell's PAW files differs from our DFT code's in HSE06 by +0.007 eV (+0.1%), and in DD-RSH-CAM by +0.024 eV (+0.3%).", "DD-RSH-CAM's share of exact exchange comes from the electronic permittivity in r²SCAN, and wasn't made self-consistent. Fitted to the screening in the random-phase approximation on r²SCAN's bands, its inverse range is 1.47 Å⁻¹.", "The search can still miss a lower structure. In 91 settled defects of a random sample, twelve further random starting structures at each charge that they held lowered the least energy at some Fermi level by over 0.1 eV in 11, in r²SCAN's first supercell. The median of those falls was 0.4 eV (17% of the gap), and the largest 1.9 eV. Counting unstable charges too, 27 of 424 states fell by over 0.1 eV. This record's values include no such further random structures.", "At a charge of +1 and 0, the stage with random starts replaced the search's earlier state, for a gain of under 0.5 eV. That earlier state didn't go on to any larger supercell or hybrid, where it could be the lower. ", "To scale any error here, 0.1 eV is 1.6% of this crystal's gap in HSE06. The tests and other runs of ours that the methods' notes cite mostly used earlier builds of the programs."], "on r²SCAN": ["Aligned by the mean electrostatic potential, HSE06's valence-band top lies 0.82 eV below r²SCAN's, and its conduction-band bottom 0.40 eV above r²SCAN's, whose gap is 5.23 eV with the supercell's settings. Unless it is said below, a deep level stays put while those edges move, so its depth changes by that edge's shift.", "With r²SCAN, VASP also relaxed the states that are stable or nearly so in a larger supercell, of 252 atoms whose images lie 14.5 Å apart, and corrected them likewise. That changed their energies by +0.27 eV at +5, +0.23 eV at +4, +0.14 eV at +3, +0.02 eV at +2, +0.01 eV at +1, +0.01 eV at 0, −0.02 eV at −1, +0.04 eV at −2 and +0.09 eV at −3. The results include those changes, while the structures and the relaxation that follows a capture are the first cell's. Any other charge takes the change of the nearest one that was repeated. Counting from the valence-band top, the first cell alone gave (+5/+3) at 2.74 eV; (+3/+2) at 3.65 eV; (+2/+1) at 3.81 eV; (+1/0) at 4.53 eV; (0/−1) at 4.58 eV; (−1/−2) at 5.21 eV; (−2/−3) at 5.76 eV. A still larger cell might move (+3/+2) and the formation energy by up to as much again, either way.", "The level (+5/+3) takes more than one electron at once (negative U), and there the charge +4 lies 0.81 eV higher.", "At a charge of −3, it has 1 Si at 1.77 Å and 2 Zr at 2.05 to 2.13 Å, where O had 1 Si at 1.62 Å and 2 Zr at 2.14 to 2.27 Å. At a charge of −2, with one unpaired electron and 50% of the atoms' spin on one B, it has 1 Si at 1.80 Å and 2 Zr at 2.11 to 2.27 Å, where O had 1 Si at 1.62 Å and 2 Zr at 2.14 to 2.27 Å. At a charge of −1, with two unpaired electrons and 49% of the atoms' spin on one B, it has 1 Si at 1.83 Å and 2 Zr at 2.20 to 2.40 Å, where O had 1 Si at 1.62 Å and 2 Zr at 2.14 to 2.27 Å. At a charge of 0, with one unpaired electron and 58% of the atoms' spin on one B, it has 1 O at 1.58 Å, 1 Si at 1.87 Å and 1 Zr at 2.20 Å, where O had 1 Si at 1.62 Å and 2 Zr at 2.14 to 2.27 Å (of which 1 Zr is now 2.86 Å away), and lies 0.8 Å off the site. At a charge of +1, it has 2 O at 1.58 Å, where O had 1 Si at 1.62 Å and 2 Zr at 2.14 to 2.27 Å (of which 2 Zr are now 2.38 to 3.19 Å away and 1 Si is now 1.96 Å away), and lies 1.3 Å off the site.", "At a charge of +2 the defect can capture a hole from the valence-band top, which frees 3.54 eV. The atoms then move, by 4.4 amu^½ Å in mass-weighted distance, and give 1.75 eV to phonons, so the emission peaks at 1.78 eV. Of that relaxation, 0.39 eV is the correction for the cell's size, mostly for the ions' polarisation beyond it. The motion and its forces are only those within the cell. By the forces that set off that motion, the phonons' mean energy is 76 meV, and so the Huang–Rhys factor is 23. That makes the band 0.86 eV wide at half its height in the cold, and 0.90 eV at 300 K. The two states' parabolas cross 0.45 eV up, which is the classical barrier to capture without light. Any error in HSE06's gap passes into these energies. Stiff modes rule the phonons' mean energy, so the Huang–Rhys factor is a lower bound. The hole is taken from its band's edge, though by this method it first traps itself in this crystal, by 0.32 eV, which would lower the zero-phonon line by as much. In our tests of an earlier version of this method in GaN, emission peaks were 0.15 to 0.9 eV too low, or 4 to 26% of its gap.", "At a charge of +5 the correction for the cell's size is 3.0 eV. It takes the charge as a point, and hasn't been tested here at so high a charge, so what rests on that state is less sure than usual.", "O₂ is taken as no richer than at 1000 K and 1 bar, and all else is at 0 K. With the Fermi level less than 2.36 eV above the valence-band top its energy is below zero, so it would form until it had pushed the Fermi level back.", "The size correction reaches 3.0 eV in the first supercell, so the energy at a charge of +5 and +4 is less sure. By this method, the last electron at a charge of −3 is bound hardly more deeply, if at all, than one that traps itself in the perfect crystal, which gains 0.57 eV with its self-interaction avoided. So it may belong or pass to the host, and that charge may not be stable. The charge 0 is stable by only 0.01 eV, which is within this method's error, so it may not be stable at all. Its structure at a charge of +5, +3 and +2 isn't described here, and may differ by bonds that are broken or made. HSE06 often makes so wide a gap too narrow, by a few tenths of an eV or, in the widest, by over 2 eV, so levels may lie further from one edge or both than is given, and one just inside the true gap may be missed. The edges' error also passes into the formation energies of charged states, and of those with a shallow or localised carrier.", "The chemical potentials rest on energies at 0 K in r²SCAN, by our DFT code, of the elements, the host and any competing phases, each relaxed within its symmetry and searched for lower magnetic states in small cells. Those phases were picked from lists of known and predicted crystals by earlier calculations and learned potentials' estimates, so one may have been missed. Unmeasured cells that seem to be only the host with a little of the guest weren't counted.", "The formation energy depends only on the difference between the two chemical potentials, and other pairs may give the same."], "on HSE06": ["Our DFT code then relaxed the perfect cell and nine of the defect's structures in HSE06, on the same lattice. The perfect cell's atoms moved by up to 0.01 Å, which gained 0.01 eV, and the defect's structures were given the same moves beforehand. The valence-band top and the gap of 6.46 eV are HSE06's by our DFT code for the crystal's own cell, whose atoms were relaxed likewise, but on a k-mesh and with its symmetry kept. That widened the gap by 0.01 eV.", "At each structure's end our DFT code searched for a lower electronic state, with the net spin free. The atoms were held in that search, so it can miss a state that is lower only once they have moved. For the states that count it found none more than 0.03 eV lower.", "With r²SCAN, VASP also relaxed the states that are stable or nearly so in a larger supercell, of 252 atoms whose images lie 14.5 Å apart, and corrected them likewise. That changed their energies by +0.27 eV at +5, +0.23 eV at +4, +0.14 eV at +3, +0.02 eV at +2, +0.01 eV at +1, +0.01 eV at 0, −0.02 eV at −1, +0.04 eV at −2 and +0.09 eV at −3. HSE06 wasn't run in that cell, and its energies at those charges are given the same changes. A still larger cell might move a level by up to as much again, either way. Any other charge takes the change of the nearest one that was repeated.", "As the Fermi level rises through the gap, the defect's charge goes from +5 to +3, then +2, then +1, then −1, then −2, then −3. (+5/+3) lies 2.85 eV above the valence-band top and 3.61 eV below the conduction-band bottom. It takes more than one electron at once (negative U), and there the charge +4 lies 0.92 eV higher. (+3/+2) lies 3.71 eV above the valence-band top and 2.75 eV below the conduction-band bottom. (+2/+1) lies 3.79 eV above the valence-band top and 2.66 eV below the conduction-band bottom. (+1/−1) lies 4.66 eV above the valence-band top and 1.80 eV below the conduction-band bottom. It takes more than one electron at once, but there the charge 0 lies 0.04 eV higher, so near that a negative U isn't shown. (−1/−2) lies 5.29 eV above the valence-band top and 1.16 eV below the conduction-band bottom. (−2/−3) lies 5.83 eV above the valence-band top and 0.63 eV below the conduction-band bottom.", "Counting from the valence-band top, the study from r²SCAN's energies, in HSE06's gap of 6.45 eV on r²SCAN's structure, has (+5/+3) at 2.68 eV; (+3/+2) at 3.54 eV; (+2/+1) at 3.80 eV; (+1/0) at 4.53 eV; (0/−1) at 4.54 eV; (−1/−2) at 5.27 eV; (−2/−3) at 5.81 eV.", "At a charge of −3, it has 1 Si at 1.78 Å and 2 Zr at 2.06 to 2.12 Å, where O had 1 Si at 1.62 Å and 2 Zr at 2.14 to 2.27 Å. At a charge of −2, with one unpaired electron and 41% of the atoms' spin on one B, it has 1 Si at 1.81 Å and 2 Zr at 2.13 to 2.27 Å, where O had 1 Si at 1.62 Å and 2 Zr at 2.14 to 2.27 Å. At a charge of −1, with two unpaired electrons and 43% of the atoms' spin on one B, it has 1 Si at 1.84 Å and 2 Zr at 2.18 to 2.38 Å, where O had 1 Si at 1.62 Å and 2 Zr at 2.14 to 2.27 Å. At a charge of +1, it has 2 O at 1.58 Å, where O had 1 Si at 1.62 Å and 2 Zr at 2.14 to 2.27 Å (of which 2 Zr are now 2.38 to 3.20 Å away and 1 Si is now 1.97 Å away), and lies 1.3 Å off the site. At a charge of +2, with one unpaired electron and 61% of the atoms' spin on one B and one Zr, it has 2 O at 1.49 Å, where O had 1 Si at 1.62 Å and 2 Zr at 2.14 to 2.27 Å (of which 2 Zr are now 2.55 to 3.46 Å away and 1 Si is now 2.03 Å away), and lies 1.5 Å off the site.", "The defect's own relaxation in HSE06 gained 0.03 eV at +5, 0.02 eV at +4, 0.02 eV at +3, 0.01 eV at +2, 0.01 eV at +1, 0.01 eV at 0, 0.01 eV at −1, 0.01 eV at −2 and 0.01 eV at −3.", "At a charge of +2 the defect can capture a hole from the valence-band top, which frees 3.71 eV. The atoms then move, by 4.3 amu^½ Å in mass-weighted distance, and give 1.88 eV to phonons, so the emission peaks at 1.83 eV. Of that relaxation, 0.43 eV is the correction for the cell's size, mostly for the ions' polarisation beyond it. The motion and its forces are only those within the cell. By the forces that set off that motion, the phonons' mean energy is 78 meV, and so the Huang–Rhys factor is 24. That makes the band 0.91 eV wide at half its height in the cold, and 0.95 eV at 300 K. The two states' parabolas cross 0.44 eV up, which is the classical barrier to capture without light. Any error in HSE06's gap passes into these energies. Stiff modes rule the phonons' mean energy, so the Huang–Rhys factor is a lower bound. This hybrid's light, as it's calculated here, wasn't checked against measurement.", "At a charge of +5 the correction for the cell's size is 2.9 eV. It takes the charge as a point, and hasn't been tested here at so high a charge, so what rests on that state is less sure than usual.", "The charge +2 is stable by only 0.04 eV, which is within this method's error, so it may not be stable at all. In the study in r²SCAN, the last electron at a charge of −3 is bound hardly more deeply, if at all, than one that traps itself in the perfect crystal, which gains 0.57 eV with its self-interaction avoided. So it may belong or pass to the host, and that charge may not be stable. HSE06 often makes so wide a gap too narrow, by a few tenths of an eV or, in the widest, by over 2 eV, so levels may lie further from one edge or both than is given, and one just inside the true gap may be missed."], "on DD-RSH-CAM": ["Our DFT code then relaxed the perfect cell and nine of the defect's structures in DD-RSH-CAM, on the same lattice. The perfect cell's atoms moved by up to 0.01 Å, which gained 0.12 eV, and the defect's structures were given the same moves beforehand. The valence-band top and the gap of 8.00 eV are DD-RSH-CAM's by our DFT code for the crystal's own cell, whose atoms were relaxed likewise, but on a k-mesh and with its symmetry kept. That narrowed the gap by 0.01 eV. DD-RSH-CAM's share of exact exchange falls from 100% at short range to 26% at long range, which is the inverse of the crystal's electronic permittivity, and is half way between at 0.3 Å. Where a band edge is made of d levels whose shell isn't full, DD-RSH-CAM's gap can be far too wide: by 1 to 3 eV in the monoxides from MnO to NiO (Liu et al., 2020, J. Phys.: Condens. Matter 32, 015502). In our tests it is 0.7 eV too wide in TiO₂, whose shell is empty, and in LiCoO₂, whose cobalt has no moment, it is 6.5 eV where HSE06 gives 4.2.", "At each structure's end our DFT code searched for a lower electronic state, with the net spin free. The atoms were held in that search, so it can miss a state that is lower only once they have moved. For the states that count it found none more than 0.03 eV lower.", "With r²SCAN, VASP also relaxed the states that are stable or nearly so in a larger supercell, of 252 atoms whose images lie 14.5 Å apart, and corrected them likewise. That changed their energies by +0.27 eV at +5, +0.23 eV at +4, +0.14 eV at +3, +0.02 eV at +2, +0.01 eV at +1, +0.01 eV at 0, −0.02 eV at −1, +0.04 eV at −2 and +0.09 eV at −3. DD-RSH-CAM wasn't run in that cell, and its energies at those charges are given the same changes. A still larger cell might move a level by up to as much again, either way. Any other charge takes the change of the nearest one that was repeated.", "As the Fermi level rises through the gap, the defect's charge goes from +5 to +3, then +2, then +1, then −1, then −2, then −3. (+5/+3) lies 4.00 eV above the valence-band top and 4.00 eV below the conduction-band bottom. It takes more than one electron at once (negative U), and there the charge +4 lies 0.94 eV higher. (+3/+2) lies 4.78 eV above the valence-band top and 3.21 eV below the conduction-band bottom. (+2/+1) lies 4.88 eV above the valence-band top and 3.12 eV below the conduction-band bottom. (+1/−1) lies 5.63 eV above the valence-band top and 2.37 eV below the conduction-band bottom. It takes more than one electron at once, but there the charge 0 lies 0.05 eV higher, so near that a negative U isn't shown. (−1/−2) lies 6.32 eV above the valence-band top and 1.68 eV below the conduction-band bottom. (−2/−3) lies 6.92 eV above the valence-band top and 1.07 eV below the conduction-band bottom.", "Counting from the valence-band top, the study from r²SCAN's energies, in HSE06's gap of 6.4 eV, has (+5/+3) at 2.68 eV; (+3/+2) at 3.54 eV; (+2/+1) at 3.80 eV; (+1/0) at 4.53 eV; (0/−1) at 4.54 eV; (−1/−2) at 5.27 eV; (−2/−3) at 5.81 eV. That puts (+5/+3) 3.77 eV, (+3/+2) 2.91 eV, (+2/+1) 2.65 eV, (+1/0) 1.91 eV, (0/−1) 1.90 eV, (−1/−2) 1.18 eV and (−2/−3) 0.64 eV below HSE06's conduction-band bottom.", "At a charge of −3, it has 1 Si at 1.79 Å and 2 Zr at 2.06 to 2.12 Å, where O had 1 Si at 1.62 Å and 2 Zr at 2.15 to 2.27 Å. At a charge of −2, with one unpaired electron and 42% of the atoms' spin on one B, it has 1 Si at 1.83 Å and 2 Zr at 2.14 to 2.26 Å, where O had 1 Si at 1.62 Å and 2 Zr at 2.15 to 2.27 Å. At a charge of −1, with two unpaired electrons and 43% of the atoms' spin on one B, it has 1 Si at 1.86 Å and 2 Zr at 2.21 to 2.39 Å, where O had 1 Si at 1.62 Å and 2 Zr at 2.15 to 2.27 Å. At a charge of +1, it has 2 O at 1.58 Å, where O had 1 Si at 1.62 Å and 2 Zr at 2.15 to 2.27 Å (of which 2 Zr are now 2.39 to 3.22 Å away and 1 Si is now 1.98 Å away), and lies 1.3 Å off the site. At a charge of +2, with one unpaired electron and 61% of the atoms' spin on one B and one Zr, it has 2 O at 1.48 Å, where O had 1 Si at 1.62 Å and 2 Zr at 2.15 to 2.27 Å (of which 2 Zr are now 2.55 to 3.47 Å away and 1 Si is now 2.04 Å away), and lies 1.5 Å off the site.", "The defect's own relaxation in DD-RSH-CAM gained 0.13 eV at +5, 0.07 eV at +4, 0.07 eV at +3, 0.06 eV at +2, 0.05 eV at +1, 0.04 eV at 0, 0.03 eV at −1, 0.04 eV at −2 and 0.04 eV at −3.", "At a charge of +2 the defect can capture a hole from the valence-band top, which frees 4.78 eV. The atoms then move, by 4.2 amu^½ Å in mass-weighted distance, and give 2.04 eV to phonons, so the emission peaks at 2.74 eV. Of that relaxation, 0.47 eV is the correction for the cell's size, mostly for the ions' polarisation beyond it. The motion and its forces are only those within the cell. By the forces that set off that motion, the phonons' mean energy is 83 meV, and so the Huang–Rhys factor is 25. That makes the band 0.97 eV wide at half its height in the cold, and 1.01 eV at 300 K. The two states' parabolas cross 0.92 eV up, which is the classical barrier to capture without light. Any error in DD-RSH-CAM's gap passes into these energies. Stiff modes rule the phonons' mean energy, so the Huang–Rhys factor is a lower bound. This hybrid's light, as it's calculated here, wasn't checked against measurement.", "At a charge of +5 the correction for the cell's size is 2.9 eV. It takes the charge as a point, and hasn't been tested here at so high a charge, so what rests on that state is less sure than usual.", "The charge +2 is stable by only 0.05 eV, which is within this method's error, so it may not be stable at all. In the study in r²SCAN, the last electron at a charge of −3 is bound hardly more deeply, if at all, than one that traps itself in the perfect crystal, which gains 0.57 eV with its self-interaction avoided. So it may belong or pass to the host, and that charge may not be stable."]}, "run_times": ["HSE06 single point, with a search for lower states, in our DFT code, 2 runs (96 atoms): 176 to 880 s each on 8 vCPUs (AMD EPYC, Intel Xeon).", "HSE06 relaxation, with a search for lower states, in our DFT code, 10 runs (96 atoms): 360 to 2,269 s each on 8 vCPUs (AMD EPYC, Intel Xeon).", "HSE06 band edges of the host in our DFT code (12 atoms): 14 s on 16 vCPUs (AMD EPYC).", "HSE06 relaxation of the host's own cell in our DFT code (12 atoms): 37 s on 8 vCPUs (Intel Xeon).", "HSE06 band edges of the host in our DFT code (12 atoms): 145 s on 8 vCPUs (Intel Xeon).", "DD-RSH-CAM single point, with a search for lower states, in our DFT code, 2 runs (96 atoms): 356 to 1,802 s each on 8 vCPUs (Intel Xeon).", "DD-RSH-CAM relaxation, with a search for lower states, in our DFT code, 10 runs (96 atoms): 939 to 5,792 s each on 8 vCPUs (AMD EPYC, Intel Xeon).", "DD-RSH-CAM band edges of the host in our DFT code (12 atoms): 18 s on 16 vCPUs (AMD EPYC).", "DD-RSH-CAM relaxation of the host's own cell in our DFT code (12 atoms): 68 s on 8 vCPUs (AMD EPYC).", "DD-RSH-CAM band edges of the host in our DFT code (12 atoms): 216 s on 8 vCPUs (Intel Xeon).", "HSE06 single point of a reference in our DFT code, 2 runs (2 to 12 atoms): 10 to 20 s each on 8 vCPUs (AMD EPYC).", "r²SCAN single point, with a search for lower states, in our DFT code, 9 runs (96 atoms): 71 to 294 s each on 8 vCPUs (AMD EPYC, Intel Xeon).", "r²SCAN single point of a reference in our DFT code, 2 runs (2 to 12 atoms): 4 to 9 s each on 8 vCPUs (AMD EPYC).", "G₀W₀ of the host in our DFT code (12 atoms): 8 s on 16 vCPUs (AMD EPYC).", "G₀W₀ of a doped supercell in our DFT code, 4 runs (96 atoms): 67 to 74 s each on 16 vCPUs (AMD EPYC)."]}